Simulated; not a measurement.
{"formula": "Nb2CAs", "space_group": "P6_3/mmc", "property": "vacancy", "of": {"defect": "C vacancy", "charge": 0}, "method": {"name": "r²SCAN supercell, relaxed in a fixed cell", "program": "dft", "known_error": "In 25 pure metals the vacancy's energy was 0.3 eV from the measured one on average and up to 1.1 eV off; no alloy or metallic compound was checked, and of magnetic compounds only two oxides, whose O vacancies were 0.3 and 0.9 eV too high."}, "notes": ["It is in a supercell of 72 atoms that repeats every 10.0 Å.", "In the compound the chemical potential of C is at most its element's, and wherever it is lower, the vacancy costs less by as much."], "caution": "Some of these results are doubtful; see the notes after them.", "structure": {"cell": {"a": 3.344, "c": 11.877}, "sites": [["Nb", "4f", "1/3", "2/3", 0.5944], ["C", "2a", 0, 0, 0], ["As", "2c", "1/3", "2/3", 0.25]], "relaxed_in": "r²SCAN", "starting_structure": "a calculated one from the Materials Project"}, "values": {"formation_energy_with_its_atom_put_in_its_element_eV": 1.79, "the_same_with_no_atom_moved_eV": 1.87, "element_as": "graphite (space group P6_3/mmc)", "change_of_net_moment_muB": 0.0}, "ground_state": {"method": "r²SCAN", "program": "dft", "energy_above_hull_meV_per_atom": 0, "magnetic_order": "none"}, "notes_on_the_results": {"notes": ["The energy with no atom moved is rough, since it adds the gain by relaxing as found on the relaxation's coarser k-points.", "Relaxing moves the nearest atoms: 6 Nb by 0.02 Å outwards.", "The final run's finer k-points raised the vacancy's energy by 0.11 eV, which is included. A learned potential (PET-OMat) gave DFT its first guess, and found no other low minimum by pushing the atoms around this vacancy."]}, "run_times": {"this_property": ["The learned potential PET-OMat, relaxations of a supercell with a vacancy (71 atoms, 1 defect position): 46 s on 16 vCPUs (AMD EPYC).", "r²SCAN relaxation in a fixed cell, 2 runs (3×3×3 k-mesh, 5 steps): 29 s (72 atoms) and 32 s (71 atoms) on 16 vCPUs (AMD EPYC).", "r²SCAN single point, 4 runs (71 atoms): from 22 s (3×3×3 k-mesh) to 76 s (180 k-points) on 16 vCPUs (AMD EPYC), summing to 2.8 min.", "r²SCAN single point, 2 runs (8 atoms): 6 s (243 k-points) and 14 s (1,620 k-points) on 4 vCPUs (AMD EPYC).", "Together these used 74 vCPU-minutes.", "Its runs, timed or not, include those on the perfect crystal, but not any shared ones behind its element's energy."]}}